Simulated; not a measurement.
{"formula": "FeBO3", "space_group": "R-3c", "property": "a first look at the phonon spectrum and its stability", "method": {"name": "harmonic phonons in a learned potential, starting from the crystal as relaxed in r²SCAN+U (U = 2.5 eV on Fe)", "program": "the learned potential PET-OMat", "settings": {"potential": "PET-OMat"}, "run_in": "PET-OMat", "by_quantity": ["standard entropy: PET-OMat, harmonic, on a structure that the potential relaxed and DFT didn't, at 298 K", "heat capacity: PET-OMat, harmonic, at constant volume, on a structure that the potential relaxed and DFT didn't, at 298 K", "highest phonon at Γ without LO–TO splitting: PET-OMat, harmonic, on a structure that the potential relaxed and DFT didn't"], "in_general": "The potential, and not DFT, relaxes the crystal. Force constants come from moving each atom in a supercell. A potential has no electric fields or spins, so the LO–TO splitting is missing. In PET-MAD, 14 of 217 non-magnetic crystals known at room temperature have imaginary modes, and nine in ten of the stable ones' entropies lie within 8% of measured ones (CRC Handbook; Robie and Hemingway, 1995). The potential gives the forces, and no DFT is run. Our own scripts relax the crystal, and find the force constants and frequencies at the calculated wavevectors. phonopy interpolates, and the scripts sum over its modes."}, "notes": ["Dispersion: every mode's frequency in cm⁻¹ along three lines from Γ, in the reciprocal axes of the conventional cell, up to the wave that doubles the primitive cell. A point with * is interpolated. On a superlattice under 10 Å across, a low mode with * can be off by half or more, as one was in HfVGe."], "values": {"has_no_imaginary_phonon_by_a_learned_potential": true, "lowest_optical_phonon_at_Γ_(negative_if_imaginary)_by_a_learned_potential_in_cm⁻¹": 213, "highest_phonon_at_Γ_without_the_LO_shift_by_a_learned_potential_in_cm⁻¹": 1186, "lowest_phonon_among_the_waves_that_double_the_cell_(negative_if_imaginary)_by_a_learned_potential_in_cm⁻¹": 134, "most_imaginary_phonon_(negative_or_0_if_there_is_none)_by_a_learned_potential_in_cm⁻¹": 0, "top_of_the_phonon_spectrum_by_a_learned_potential_in_cm⁻¹": 1288, "mean_phonon_frequency_by_a_learned_potential_in_cm⁻¹": 521, "ratio_of_the_lowest_phonon_gap's_upper_edge_to_its_lower_(1_if_there_is_no_gap)_by_a_learned_potential": 1.18, "zero-point_energy_by_a_learned_potential_in_meV_per_atom": 96.9, "vibrational_entropy_at_298_K_by_a_learned_potential_in_J/(K·mol_of_atoms)": 13.6, "harmonic_heat_capacity_at_298_K_by_a_learned_potential_in_J/(K·mol_of_atoms)": 15.8}, "structure": {"cell": {"a": 4.633, "c": 14.535}, "sites": [["Fe", "6b", 0, 0, 0], ["B", "6a", 0, 0, 0.25], ["O", "18e", 0.2972, 0, 0.25]], "relaxed_in": "r²SCAN+U (U = 2.5 eV on Fe)", "starting_structure": "a measured one from the Crystallography Open Database"}, "notes_on_the_results": {"notes": ["Harmonic phonons in the learned potential PET-OMat, which learned PBE, from moving each atom in a supercell at least 9 Å across. The potential itself relaxed the crystal, to 9.30 Å³ per atom, and every value here is for that structure, which DFT didn't relax. The potential has no electric fields, so a polar insulator's LO–TO splitting is missing, and the top of its spectrum may be too low. PET-OMat learned the oxides and fluorides of Fe with a Hubbard U. PET-OMat takes no spins as input, and learned mostly from parallel ones.", "Stability: no mode is imaginary at the wavevectors that were calculated, and the interpolation finds none between them, though it can miss a weak instability to a uniform strain.", "At Γ the optical modes are at 213 (×2), 223 (×2), 225, 277 (×2), 308, 308, 346 (×2), 352 (×2), 399, 493, 618 (×2), 643 (×2), 673, 709, 904, 912, 1176 (×2) and 1186 (×2) cm⁻¹. The whole spectrum's top is 1288 cm⁻¹.", "On the zone's boundary, where a wave doubles the cell, the lowest mode at each point is 134 cm⁻¹ at q = (0, 0, 3/2), 147 cm⁻¹ at q = (0, 1/2, 1) and 170 cm⁻¹ at q = (1/2, 0, 1/2). The softest has 46% of its kinetic energy on Fe and 45% on O, and moves the atoms mostly perpendicular to c. Here q is in the reciprocal axes of the conventional cell.", "Branches, with each element's share of their kinetic energy: 18 from 0 to 493 cm⁻¹ (59% O, 33% Fe); 4 from 582 to 654 cm⁻¹ (91% O); 2 from 673 to 748 cm⁻¹ (66% B, 33% O); 2 from 904 to 915 cm⁻¹ (99% O); 4 from 1176 to 1288 cm⁻¹ (73% B, 26% O). The widest gap between them spans 261 cm⁻¹. The lowest gap runs from 493 to 582 cm⁻¹, and the frequency of its upper edge is 1.18 times that of its lower edge.", "The mean frequency is 521 cm⁻¹. By element it is 235 for Fe, 857 for B and 504 for O. At 298 K the root-mean-square displacement along one axis, averaged over all directions, is 0.062 Å for Fe, 0.065 Å for B and 0.072 Å for O. On a superlattice under 10 Å across they may be off by 5% or more, since it has few of the long waves on which they rest.", "The zero-point energy is 96.9 meV per atom, and the vibrational free energy, with it, is 80 meV per atom at 298 K, 16 at 600 K and −121 at 1000 K. At 298 K the entropy is 13.6 and the heat capacity at constant volume 15.8 J/(K·mol of atoms), which is 63% of 3R. These leave out anharmonicity, thermal expansion and any part of the electrons or spins.", "Along (ζ, 0, 0), ζ = 0: 0 (×3), 213 (×2), 223 (×2), 225, 277 (×2), 308, 308, 346 (×2), 352 (×2), 399, 493, 618 (×2), 643 (×2), 673, 709, 904, 912, 1176 (×2), 1186 (×2); ζ = 3/4*: 135, 143, 181, 204, 208, 225, 237, 248, 275, 279, 301, 328, 336, 351, 378, 399, 408, 456, 601, 608, 627, 642, 704, 720, 906, 912, 1179, 1198, 1211, 1236; ζ = 3/2: 147, 149, 174, 176, 223, 229, 255, 259, 263, 291, 315, 332, 337, 381, 382, 401, 402, 406, 585, 588, 626, 651, 685, 692, 910, 911, 1200, 1202, 1211, 1288.", "Along (ζ, ζ, 0), ζ = 0: as above; ζ = 1/3*: 153, 173, 186, 187, 227, 235, 243, 251, 277, 299, 305, 324, 328, 354, 357, 393, 421, 431, 591, 594, 629, 634, 686, 687, 910, 910, 1204, 1206, 1263, 1266; ζ = 1/2: 147, 149, 174, 176, 223, 229, 255, 259, 263, 291, 315, 332, 337, 381, 382, 401, 402, 406, 585, 588, 626, 651, 685, 692, 910, 911, 1200, 1202, 1211, 1288.", "Along (0, 0, ζ), ζ = 0: as above; ζ = 3/4*: 72 (×2), 143, 183 (×2), 238 (×2), 269, 273 (×2), 288, 330, 335 (×2), 366 (×2), 424, 492, 622 (×2), 638 (×2), 698, 735, 905, 911, 1178 (×2), 1185 (×2); ζ = 3/2: 134 (×4), 229 (×2), 257 (×4), 331 (×2), 353 (×4), 471 (×2), 630 (×4), 743 (×2), 908 (×2), 1182 (×4)."]}, "run_times": {"this_calculation": ["The learned potential PET-OMat, relaxation, and finite-displacement phonons in a supercell (80 atoms, 60 displacements): 16 s on 4 vCPUs (Intel Xeon).", "phonopy, phonon spectrum and thermal properties from given force constants (10 atoms): 2 s on 4 vCPUs (Intel Xeon).", "phonopy, phonon dispersion from given force constants (10 atoms): 1 s on 4 vCPUs (Intel Xeon).", "Together these used 76 vCPU-seconds."]}}